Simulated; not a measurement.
{"formula": "Cu3VTe3S", "space_group": "R3m", "property": "electronic permittivity and Born charges", "method": {"name": "HSE06 perturbation theory, with the ions held, on the structure from r²SCAN", "program": "dft", "known_error": "In our tests of HSE06 on 19 crystals without moments, the electronic permittivity was typically 2% from the measured one, and at worst 35% too low."}, "notes": ["The structure's stability wasn't tested in HSE06.", "The values leave out spin–orbit coupling.", "The remaining notes are on the crystal's structure and ground state.", "r²SCAN puts Cu's and Ag's filled d levels too high, so such a compound's gap is typically 0.6 to 1.1 eV too narrow, and can close."], "caution": "Some of these results are doubtful; see the notes after them.", "values": {"electronic_permittivity": null, "refractive_index": null, "principal_refractive_indices": null, "birefringence": null, "reflectance_below_the_gap": null, "electronic_polarisability_Å3_per_formula_unit": null, "electronic_permittivity_tensor": null, "born_charges_e": null}, "structure": {"cell": {"a": 8.055, "c": 10.308}, "sites": [["Cu", "9b", 0.1599, 0.8401, 0], ["V", "3a", 0, 0, 0.1677], ["Te", "9b", 0.1727, 0.8273, 0.2496], ["S", "3a", 0, 0, 0.9538]], "relaxed_in": "r²SCAN", "starting_structure": "a calculated one, made by putting other elements into a structure from the Materials Project or the Crystallography Open Database and relaxing it with the learned potential PET-OMat"}, "ground_state": {"method": "r²SCAN", "program": "dft", "energy_above_hull_meV_per_atom": 3, "magnetic_order": "none"}, "notes_on_the_results": {"notes": ["The numbers that follow are only as calculated, and are too unsure to count as results. The response to a field didn't converge with the k-points of our usual mesh, and no finer one was run. The DFT code puts the error of ε∞ at 0.61.", "Electronic permittivity ε∞, with the ions held: 8.55 in the plane of a and b and 7.46 along c, with a mean of 8.19. Well below the gap and above the vibrations, the mean gives a refractive index of 2.861, and the birefringence is 0.192, with the lower index for a field along c.", "Born charges in e, as means over directions: Cu +0.15, V +1.31, Te −0.36 (principal values −1.80, +0.32 and +0.40), S −0.69 (principal values −2.33, +0.14 and +0.14).", "Where the gap without exact exchange is narrow or closed, as it is here, HSE06's electronic permittivity can be far off."]}, "run_times": {"this_property": ["HSE06 single point (8 atoms, 54 k-points): 21 s on 16 vCPUs (AMD EPYC).", "HSE06 DFPT permittivity and Born charges with their ground state (8 atoms, 54 k-points, 96-point k-mesh for the field's response in a reduced basis, 2×2×2 k-mesh for the exact exchange in that response): 12 min on 32 vCPUs (AMD EPYC).", "Together these used 6.7 vCPU-hours."]}}